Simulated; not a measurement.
{"material": "Pt(111) on KBr(110) (rock salt structure)", "family": "metal films on oxides and halides", "design": {"metal": "Pt(111)", "substrate": "KBr(110)"}, "interface": "Pt(111) on KBr(110) (rock salt structure)", "metal_structure": "fcc", "model": "A clean film on a clean face, at 0 K. It is strained to a common cell with at least six of its atoms to a layer, and never to a smaller one or a multiple of that, even where the two lattices match, so it usually meets the face at many different sites. The work of adhesion is the work to part them, or twice the metal's surface energy if that is less. The contact angle follows from it by the Young–Dupré equation.", "method": "r²SCAN+rVV10 with PAW at 450 eV, in the DFT code. The learned potential PET-MAD searched for the face's reconstruction and the film's placing, and DFT relaxed the lowest that it found, with the ceramic's lower half held and the film's outer layers rigid. There is no dipole correction. Each material's crystal and surface energy, and an insulator's band edges, were calculated once beforehand, and aren't among this design's timed runs.", "check_against_measurements": {"summary": "The work of adhesion was compared with published wetting, mostly read at second hand (Harding 1970, Ogino 1973, Li 1992, Gladkikh 2015, and others). Nearly all is of liquid drops, whose works were divided by 0.78, the median ratio of the liquids' measured tensions to the calculated surface energies. On 46 pairs, changes were 0.73 J/m² off, against 0.84 for predicting none, but changes of substrate alone were no better than predicting none, and Fe, Co and Ni on silica came out about 1 J/m² too low. So the least change is supported only for a change of metal. A single contact angle, fitted to all pairs, does better, at 0.60. Pairs that reacted in the laboratory were left out, though some are allowed here, such as Ti on MgO. The angle was not scored, and the height and the barrier are unchecked. Three pairs that were found later, on Y₂O₃ and BaTiO₃, were missed by 0.4 to 0.6 J/m², and leave those figures nearly as they are. Only 16 of the listed crystals were compared, so the rest are unchecked, as are films of Sb, Bi and compounds.", "properties": {"work of adhesion": {"bar": "missed, with an error in a change of 0.73 J/m² where at most 0.45 was allowed, and 73% of signs right where 80% were needed", "least_change_taken_as_resolved": "0.8 J/m²"}}, "failed": {"a work of adhesion's change between two substrates": "an error in a change of 0.68 J/m², against a bar of 0.45 and 0.60 for predicting no change"}}, "work_of_adhesion_J_per_m2": 0.6, "work_to_part_J_per_m2": 0.6, "work_to_part_before_sides_relax_J_per_m2": 0.64, "work_to_part_by_PET_MAD_J_per_m2": 0.33, "given_back_as_sides_relax_J_per_m2": {"film": 0.03, "ceramic": 0.01}, "contact_angle_degrees": 136, "metal_surface_energy_J_per_m2": 2.1, "ceramic_surface_energy_mean_of_both_faces_J_per_m2": 0.32, "first_layer_above_highest_ceramic_atom_angstrom": 2.75, "first_layer_to_nearest_ceramic_atom": {"Pt–Br": {"least_angstrom": 2.68, "mean_angstrom": 3.69, "film_atoms": 14, "film_atoms_near_the_least": 2, "near_means_within_angstrom": 0.35}, "Pt–K": {"least_angstrom": 3.09, "mean_angstrom": 3.83, "film_atoms": 14, "film_atoms_near_the_least": 3, "near_means_within_angstrom": 0.35}}, "in_the_top_angstrom_of_a_cell_of_the_bare_face": "1 Br and 1 K", "area_angstrom2": 90.6, "film_principal_strains": [0.0092, -0.0387], "angle_as_laid_between_film_shortest_in_plane_bond_and_face_shortest_repeat_degrees": 31.2, "k_mesh": [6, 2, 1], "electron_barrier_with_HSE06_edges_eV": 2.95, "ceramic_HSE06_gap_on_its_mesh_eV": 5.69, "barrier_range_over_the_middle_atoms_eV": 0.6, "barrier_definition": "The bulk's HSE06 conduction edge, lined up on the electrostatic potential at the slab's middle atoms, less the slab's r²SCAN+rVV10 Fermi level. The range is the span of those atoms' line-ups. That span is between single sites of a thin, relaxed slab, and isn't the mean's error. In 173 test designs the innermost atoms alone moved the mean by at most about 0.25 eV.", "bulk_HSE06_and_r2SCAN_edges_seconds_on_16_CPUs": 6, "crystals": ["KBr is indexed in Fm-3m, with a = 6.537 Å, as DFT relaxed it. It started from the Crystallography Open Database's entry 9008650, which PET-MAD relaxed first."], "structure_relaxed_by_PET_MAD": {"cell_angstrom": [[4.622, 0.0, 0.0], [0.0, 19.61, 0.0], [0.0, 0.0, 27.873]], "elements": ["Br", "Br", "Br", "K", "K", "K", "Br", "Br", "Br", "K", "K", "K", "Br", "Br", "Br", "K", "K", "K", "Br", "Br", "Br", "K", "K", "K", "Pt", "Pt", "Pt", "Pt", "Pt", "Pt", "Pt", "Pt", "Pt", "Pt", "Pt", "Pt", "Pt", "Pt", "Pt", "Pt", "Pt", "Pt", "Pt", "Pt", "Pt", "Pt", "Pt", "Pt", "Pt", "Pt", "Pt", "Pt", "Pt", "Pt", "Pt", "Pt", "Pt", "Pt", "Pt", "Pt", "Pt", "Pt", "Pt", "Pt", "Pt", "Pt", "Pt", "Pt", "Pt", "Pt", "Pt", "Pt", "Pt", "Pt", "Pt", "Pt", "Pt", "Pt", "Pt", "Pt"], "positions_angstrom": [[0.005, 3.266, 5.5], [0.005, 9.803, 5.5], [0.005, 16.339, 5.5], [4.619, 19.605, 5.529], [4.619, 6.532, 5.529], [4.619, 13.068, 5.529], [2.311, 0.0, 7.754], [2.311, 6.537, 7.754], [2.311, 13.073, 7.754], [2.311, 3.268, 7.754], [2.311, 9.805, 7.754], [2.311, 16.342, 7.754], [-0.012, 3.294, 10.082], [-0.004, 9.778, 10.101], [-0.008, 16.409, 10.114], [0.044, 0.032, 10.184], [0.017, 6.551, 10.181], [0.002, 13.091, 10.129], [2.421, 19.737, 12.647], [2.353, 6.511, 12.644], [2.316, 13.098, 12.393], [2.283, 3.307, 12.354], [2.302, 9.881, 12.394], [2.296, 16.334, 12.417], [7.084, 20.21, 15.284], [4.779, 18.781, 15.409], [7.097, 23.034, 15.445], [4.771, 21.645, 15.372], [7.121, 25.877, 15.286], [4.797, 24.419, 15.39], [7.1, 28.658, 15.443], [4.792, 27.284, 15.394], [7.113, 31.456, 15.394], [4.794, 30.047, 15.37], [7.082, 34.216, 15.41], [4.785, 32.838, 15.392], [7.089, 37.005, 15.452], [4.77, 35.614, 15.374], [3.794, 19.846, 17.735], [6.104, 18.439, 17.794], [3.814, 22.631, 17.788], [6.135, 21.216, 17.713], [3.773, 25.443, 17.713], [6.096, 24.035, 17.793], [3.813, 28.233, 17.79], [6.119, 26.821, 17.749], [3.793, 31.041, 17.764], [6.107, 29.642, 17.789], [3.811, 33.844, 17.776], [6.112, 32.44, 17.782], [3.808, 36.648, 17.789], [6.121, 35.243, 17.771], [5.155, 19.481, 20.107], [2.844, 18.08, 20.107], [5.155, 22.282, 20.107], [2.844, 20.881, 20.107], [5.155, 25.084, 20.107], [2.844, 23.683, 20.107], [5.155, 27.885, 20.107], [2.844, 26.484, 20.107], [5.155, 30.686, 20.107], [2.844, 29.286, 20.107], [5.155, 33.488, 20.107], [2.844, 32.087, 20.107], [5.155, 36.289, 20.107], [2.844, 34.888, 20.107], [6.696, 19.481, 22.373], [4.385, 18.08, 22.373], [6.696, 22.282, 22.373], [4.385, 20.881, 22.373], [6.696, 25.084, 22.373], [4.385, 23.683, 22.373], [6.696, 27.885, 22.373], [4.385, 26.484, 22.373], [6.696, 30.686, 22.373], [4.385, 29.286, 22.373], [6.696, 33.488, 22.373], [4.385, 32.087, 22.373], [6.696, 36.289, 22.373], [4.385, 34.888, 22.373]]}, "structure_relaxed_by_DFT": {"cell_angstrom": [[4.622, 0.0, 0.0], [0.0, 19.61, 0.0], [0.0, 0.0, 27.873]], "elements": ["Br", "Br", "Br", "K", "K", "K", "Br", "Br", "Br", "K", "K", "K", "Br", "Br", "Br", "K", "K", "K", "Br", "Br", "Br", "K", "K", "K", "Pt", "Pt", "Pt", "Pt", "Pt", "Pt", "Pt", "Pt", "Pt", "Pt", "Pt", "Pt", "Pt", "Pt", "Pt", "Pt", "Pt", "Pt", "Pt", "Pt", "Pt", "Pt", "Pt", "Pt", "Pt", "Pt", "Pt", "Pt", "Pt", "Pt", "Pt", "Pt", "Pt", "Pt", "Pt", "Pt", "Pt", "Pt", "Pt", "Pt", "Pt", "Pt", "Pt", "Pt", "Pt", "Pt", "Pt", "Pt", "Pt", "Pt", "Pt", "Pt", "Pt", "Pt", "Pt", "Pt"], "positions_angstrom": [[0.005, 3.266, 5.5], [0.005, 9.803, 5.5], [0.005, 16.339, 5.5], [4.619, 19.605, 5.529], [4.619, 6.532, 5.529], [4.619, 13.068, 5.529], [2.311, 0.0, 7.754], [2.311, 6.537, 7.754], [2.311, 13.073, 7.754], [2.311, 3.268, 7.754], [2.311, 9.805, 7.754], [2.311, 16.342, 7.754], [-0.015, 3.288, 10.129], [-0.006, 9.781, 10.137], [-0.002, 16.391, 10.154], [0.031, 0.028, 10.193], [0.019, 6.543, 10.183], [0.005, 13.084, 10.163], [2.381, 19.719, 12.628], [2.358, 6.499, 12.62], [2.32, 13.063, 12.469], [2.278, 3.297, 12.362], [2.298, 9.85, 12.382], [2.306, 16.325, 12.408], [7.059, 20.198, 15.291], [4.753, 18.779, 15.402], [7.069, 23.017, 15.443], [4.746, 21.625, 15.381], [7.085, 25.858, 15.288], [4.766, 24.406, 15.386], [7.07, 28.636, 15.428], [4.761, 27.255, 15.388], [7.084, 31.445, 15.364], [4.765, 30.029, 15.375], [7.056, 34.207, 15.387], [4.756, 32.825, 15.392], [7.066, 37.002, 15.434], [4.747, 35.609, 15.378], [3.794, 19.846, 17.711], [6.105, 18.436, 17.756], [3.81, 22.634, 17.762], [6.129, 21.22, 17.706], [3.781, 25.447, 17.701], [6.1, 24.038, 17.756], [3.805, 28.235, 17.759], [6.117, 26.823, 17.721], [3.787, 31.041, 17.732], [6.102, 29.639, 17.756], [3.803, 33.842, 17.746], [6.108, 32.434, 17.747], [3.805, 36.644, 17.759], [6.116, 35.239, 17.742], [5.166, 19.486, 20.058], [2.855, 18.085, 20.058], [5.166, 22.287, 20.058], [2.855, 20.887, 20.058], [5.166, 25.089, 20.058], [2.855, 23.688, 20.058], [5.166, 27.89, 20.058], [2.855, 26.49, 20.058], [5.166, 30.692, 20.058], [2.855, 29.291, 20.058], [5.166, 33.493, 20.058], [2.855, 32.092, 20.058], [5.166, 36.294, 20.058], [2.855, 34.894, 20.058], [6.707, 19.486, 22.324], [4.396, 18.085, 22.324], [6.707, 22.287, 22.324], [4.396, 20.887, 22.324], [6.707, 25.089, 22.324], [4.396, 23.688, 22.324], [6.707, 27.89, 22.324], [4.396, 26.489, 22.324], [6.707, 30.692, 22.324], [4.396, 29.291, 22.324], [6.707, 33.493, 22.324], [4.396, 32.092, 22.324], [6.707, 36.294, 22.324], [4.396, 34.894, 22.324]]}, "notes_on_the_results": {"warnings": ["The ceramic's top, from which the height is taken, is at its highest Br, and 0.24 Å above the bare face's. Of the atoms in its outer 1 Å, 2 of 3 Br have risen by 0.25 Å. The rest have kept their heights within 0.1 Å."]}, "run_times": ["search of a film's placings with PET-MAD (80 atoms): 64 s on 16 vCPUs (AMD EPYC).", "r²SCAN+rVV10 relaxation of a slab, 5 runs (24 to 80 atoms): 23 to 217 s each on 16 vCPUs (AMD EPYC).", "r²SCAN+rVV10 levels of a slab (80 atoms): 100 s on 16 vCPUs (AMD EPYC)."]}